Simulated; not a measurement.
{"formula": "Sc2Ti4Zn3N3", "space_group": "C2/c", "property": "electric field gradients and quadrupole couplings", "method": {"name": "r²SCAN", "program": "dft", "known_error": "In our tests on 74 crystals, 83 quadrupole couplings of various elements lay typically 10% from the measured ones, and within 25% four times in five, though small ones can be far off."}, "notes": ["The gradients are for atoms at rest. Vzz is the tensor's principal value of largest size. A coupling is the size of eQVzz/h, for the isotope's tabulated quadrupole moment Q (Stone, IAEA, INDC(NDS)-0833, 2021). A site's number counts its element's sites in the structure's order."], "structure": {"cell": {"a": 9.149, "b": 5.288, "c": 13.816, "beta": 102.87}, "sites": [["Sc", "8f", 0.0461, 0.0813, 0.8948], ["Ti", "8f", 0.1093, 0.4105, 0.079], ["Ti", "8f", 0.2268, 0.419, 0.421], ["Zn", "4e", 0, 0.4397, 0.25], ["Zn", "8f", 0.2375, 0.1532, 0.2504], ["N", "4c", 0.25, 0.25, 0], ["N", "8f", 0.0835, 0.2505, 0.5001]], "relaxed_in": "r²SCAN", "starting_structure": "a calculated one from the Open Quantum Materials Database"}, "values": {"sites": {"Sc": {"Vzz_1e21_V_per_m2": 2.64, "asymmetry": 0.13, "Vzz_axis": "at 49° to its shortest bond (to N)", "isotope": "45Sc", "quadrupole_coupling_size_MHz": 14.1, "highest_NQR_line_MHz": 3.01}, "Ti1": {"Vzz_1e21_V_per_m2": 0.81, "asymmetry": 0.12, "isotope": "49Ti", "quadrupole_coupling_size_MHz": 4.84, "highest_NQR_line_MHz": 1.03}, "Ti2": {"Vzz_1e21_V_per_m2": 0.75, "asymmetry": 0.1, "isotope": "49Ti", "quadrupole_coupling_size_MHz": 4.51, "highest_NQR_line_MHz": 0.965}, "Zn1": {"Vzz_1e21_V_per_m2": -6.9, "asymmetry": 0.49, "isotope": "67Zn", "quadrupole_coupling_size_MHz": 20.3, "highest_NQR_line_MHz": 5.85}, "Zn2": {"Vzz_1e21_V_per_m2": -6.94, "asymmetry": 0.49, "isotope": "67Zn", "quadrupole_coupling_size_MHz": 20.5, "highest_NQR_line_MHz": 5.89}, "N1": {"Vzz_1e21_V_per_m2": 1.14, "asymmetry": 0.04, "isotope": "14N", "quadrupole_coupling_size_MHz": 0.563, "highest_NQR_line_MHz": 0.428}, "N2": {"Vzz_1e21_V_per_m2": -0.83, "asymmetry": 0.28, "isotope": "14N", "quadrupole_coupling_size_MHz": 0.412, "highest_NQR_line_MHz": 0.338}}}, "ground_state": {"method": "r²SCAN", "program": "dft", "energy_above_hull_meV_per_atom": 0, "magnetic_order": "none"}, "notes_on_the_results": {"notes": ["Among the atoms of Sc, Vzz lies along 2 different directions.", "At Ti1, Ti2, Zn1, Zn2, N1 and N2, a coarser mesh of k-points may change the gradient by up to a quarter, or by 0.04 × 10²¹ V/m² where it is small."]}, "run_times": {"this_property": ["r²SCAN single point with electric field gradients, 2 runs (24 atoms): 32 s (300 k-points) and 50 s (576 k-points) on 16 vCPUs (AMD EPYC)."]}}